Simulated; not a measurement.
{"formula": "Y2CoZn3", "space_group": "Cm", "property": "Bader charges", "method": {"name": "r²SCAN, with Bader's analysis of the density", "program": "our DFT code", "known_error": "In our tests on over 100 crystals, our DFT code's and VASP's mean charges of an element differed by 0.01 e in the median, and by about 0.3 e at most, in perchlorates, where our DFT code's match a calculation with all the electrons."}, "notes": ["Sites are numbered by element in the order of the structure's list, and are given only where an element's atoms differ by 0.05 e or more.", "A Bader charge is not an oxidation state: in a salt it's usually smaller, and in an alloy it also counts how the atoms share the space.", "Our own script averages the atoms' charges, and gives any maximum of the density on a bond between two like atoms of a non-metal or metalloid to those atoms.", "Electrons between the atoms, as in an electride, count as an atom's unless the density has a maximum there.", "The remaining notes are on the crystal's structure and ground state.", "r²SCAN puts the magnetic metals Cr, Fe and Co too low in energy beside many of their compounds, so one that has been made can seem unstable, most of all where that element is among its competing phases.", "r²SCAN can give a metal moments that are too large, or that the real one lacks, and can choose the wrong order."], "values": {"mean_charges_e": {"Y": 1.61, "Co": -0.87, "Zn": -0.78}, "charges_of_unlike_sites_e": {"Zn1": -0.77, "Zn2": -0.82, "Zn3": -0.76}, "mean_basin_volumes_Å3": {"Y": 16.3, "Co": 20.7, "Zn": 20.4}}, "structure": {"cell": {"a": 10.172, "b": 4.331, "c": 7.073, "beta": 132.58}, "sites": [["Y", "2a", 0, 0, 0], ["Y", "2a", 0.0818, 0, 0.5856], ["Co", "2a", 0.384, 0, 0.5977], ["Zn", "2a", 0.3775, 0, 0.1832], ["Zn", "2a", 0.7061, 0, 0.0095], ["Zn", "2a", 0.7124, 0, 0.4111]], "relaxed_in": "r²SCAN", "starting_structure": "a calculated one from the Alexandria database"}, "ground_state": {"method": "r²SCAN", "program": "our DFT code", "energy_above_hull_meV_per_atom": 89, "magnetic_order": "antiferromagnetic"}, "run_times": {"this_property": ["Our DFT code, r²SCAN single point with Bader charges (12 atoms, 384 k-points, spin-polarised): 8.0 min on 16 vCPUs (AMD EPYC)."]}}